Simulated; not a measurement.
{"formula": "Na2SrV4O12", "space_group": "P4/nbm", "property": "relaxed structure and formation energy", "method": {"name": "r²SCAN", "program": "dft", "known_error": "On oxides and halides in our tests, it missed measured formation enthalpies by 0.07 eV per atom and volumes by 1% on average. Its competing phases and elements may have used one too. Put on one zero, their energies agreed within 0.13 meV per atom in nine of ten, but about one magnetic run in fifty ended in another state."}, "notes": ["A learned potential took the relaxation's first steps, and DFT finished it. No distortion of lower symmetry was looked for, except any that an order of spins or orbitals brings, so the crystal may be unstable against one.", "The hull is built from a list of measured and predicted phases of these elements, in the same method. Most of those were relaxed by a learned potential and then loosely by DFT, which in a few left the potential's cell as it was.", "In our tests the cohesive energies of 22 transition metals missed by 0.4 eV per atom on average, and a compound carries its elements' errors in proportion.", "A label such as O1 counts that element's sites, in the structure's order.", "The formation energy is relative to bcc Na, fcc Sr (ferromagnetic in r²SCAN, unlike the real metal; the moments lower that metal by about 8 meV per Sr atom), bcc V and O₂ molecules.", "Our list of phases has no other structure of this formula, so none was compared.", "In a chromate or an alkali metal's vanadate, the gap in r²SCAN can be too wide, as four were by 15 to 23% in our tests."], "structure": {"origin_choice": 2, "cell": {"a": 10.561, "c": 4.97}, "sites": [["Na", "4e", 0, 0, 0], ["Sr", "2a", 0.25, 0.25, 0], ["V", "8l", 0.5332, 0.25, 0.5], ["O", "8m", 0.1326, 0.8674, 0.3451], ["O", "16n", 0.0529, 0.1818, 0.2651]], "relaxed_in": "r²SCAN", "before_relaxation": {"source": "a measured one from the Crystallography Open Database", "space_group": "P4/nbm", "origin_choice": 2, "cell": {"a": 10.634, "c": 4.962}, "sites": [["Na", "4e", 0, 0, 0], ["Sr", "2a", 0.25, 0.25, 0], ["V", "8l", 0.5353, 0.25, 0.5], ["O", "8m", 0.1305, 0.8695, 0.3447], ["O", "16n", 0.0529, 0.1839, 0.2648]]}}, "values": {"formation_energy_eV_per_atom": -2.665, "energy_above_hull_meV_per_atom": 0, "cohesive_energy_eV_per_atom": 5.65, "band_gap_eV": 3.39, "gap_is_direct": true, "least_direct_gap_eV": 3.39, "density_g_per_cm3": 3.17, "volume_Å3_per_atom": 14.59, "magnetic_order": "none", "dimensions_of_bonding": 3, "is_polar": false, "nearest_neighbours_Å": {"V–O": 1.65, "Na–O": 2.39, "Sr–O": 2.57}, "neighbours": {"Na": "6 O (4 at 2.39 and 2 at 2.62 Å) [NaO₆ octahedron, angles 86 to 94°]", "Sr": "8 O at 2.57 Å [SrO₈ square antiprism]", "V": "4 O (2 at 1.65 and 2 at 1.80 Å) [VO₄ tetrahedron]", "O1": "2 V at 1.80 Å (128° apart) and 1 Na at 2.62 Å", "O2": "1 V at 1.65 Å, 1 Na at 2.39 Å and 1 Sr at 2.57 Å"}, "shortest_distances_of_other_pairs_Å": {"V–V": 3.24, "Na–V": 3.64, "Na–Sr": 3.73, "Sr–V": 3.89}, "lowest_mixture_of_other_formulas": [{"formula": "NaVO3", "space_group": "C2/c", "share_of_atoms": 0.395, "formation_energy_eV_per_atom": -2.502, "structure_is_from": "the Materials Project"}, {"formula": "NaV3O8", "space_group": "P2_1/m", "share_of_atoms": 0.316, "formation_energy_eV_per_atom": -2.503, "structure_is_from": "the Materials Project"}, {"formula": "Sr2V2O7", "space_group": "P-1", "share_of_atoms": 0.289, "formation_energy_eV_per_atom": -3.033, "structure_is_from": "the Materials Project"}], "energy_above_that_mixture_meV_per_atom": -9}, "measured": ["Measured at an unlisted temperature: a = 10.634 Å and c = 4.962 Å (Zhurnal Neorganicheskoi Khimii 48, 2074, 2003; COD 1539999). The relaxed volume is 1.2% smaller. In the measured cell, the relaxed fractional coordinates put every atom within 0.04 Å of its measured place.", "Measured: volume 14.77 Å³/atom (diffraction)."], "notes_on_the_results": {"notes": ["Through its 6 O, Na shares edges with 2 Sr, and corners with 8 V. Through its 8 O, Sr shares edges with 4 Na, and corners with 8 V. Through its 4 O, V shares corners with 4 Na, 2 Sr and 2 V (V–O–V 128°).", "The relaxed crystal is itself among the listed phases, one from the Materials Project, and the Materials Project or the COD lists a sample in its space group.", "No moments survive from a start with parallel spins.", "The band gap is direct, at Γ."]}, "run_times": {"relaxation_and_ground_state": ["The learned potential PET-OMat, first guess at the structure, which DFT may not use (38 atoms): 10 s on 4 vCPUs (AMD EPYC).", "r²SCAN single point (38 atoms, 24 k-points, spin-polarised): 45 s on 4 vCPUs (AMD EPYC).", "r²SCAN single point (38 atoms, 72 k-points): 11 s on 16 vCPUs (AMD EPYC).", "r²SCAN relaxation (38 atoms, 24 k-points, 7 steps): 16 s on 16 vCPUs (AMD EPYC).", "r²SCAN single point with band energies, 2 runs (38 atoms, 24 k-points): 12 s (bands at 14 k-points) and 18 s (bands at 36 k-points) on 16 vCPUs (AMD EPYC).", "Together these used 19 vCPU-minutes."]}}